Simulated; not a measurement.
{"formula": "BaPd(SeO3)2", "space_group": "C2/c", "property": "Seebeck coefficient against doping and temperature", "of": {"carriers": "electrons"}, "method": {"name": "Boltzmann equation at a constant relaxation time, on HSE06's bands with spin–orbit coupling, as our own script fitted them to its levels and r²SCAN's", "program": "The DFT code and BoltzTraP2 26.3.1", "known_error": "In our only tests with gaps over 1 eV in r²SCAN, on three oxides and TiCoSb, whose gaps reach 2.2 eV, it fell short of all 14 measured coefficients, typically by a third. Our checks add no k-points between the lines that a note describes, so a value can occasionally be off by several times what they show, above all where many bands cross near an edge, as in a supercell."}, "notes": ["Each mass is that of one parabolic band with as many electrons and the same conductivity or Seebeck coefficient.", "While one sign of carrier conducts, the coefficient depends on how the relaxation time changes with energy, and not on its length. The second set of values has scattering in proportion to the density of states, which in doped crystals missed measurements by more, nearly always falling short, and sometimes had the wrong sign.", "Doping only moves the Fermi level in the static crystal's bands, which is crude at 10²¹ per cm³. Phonon drag and polarons are left out, and whether the crystal can be so doped or so heated isn't calculated.", "The remaining notes are on the crystal's structure and ground state.", "In our tests on compounds of Rh, Ir, Pd, Pt or Au with oxygen or a halogen, the gap in r²SCAN was typically 30 to 50% narrower than HSE06's, which may itself be too wide."], "caution": "Some of these results are doubtful; see the notes after them.", "structure": {"cell": {"a": 8.332, "b": 5.212, "c": 15.933, "beta": 91.34}, "sites": [["Ba", "4e", 0, 0.034, 0.25], ["Pd", "4a", 0, 0, 0], ["Se", "8f", 0.1371, 0.4904, 0.0913], ["O", "8f", 0.0424, 0.217, 0.6023], ["O", "8f", 0.032, 0.2948, 0.4191], ["O", "8f", 0.1874, 0.4412, 0.1925]], "relaxed_in": "r²SCAN", "starting_structure": "a calculated one from the Materials Project"}, "values": {"net_doping_per_cm3": [1e+18, 1e+19, 1e+20, 1e+21], "seebeck_coefficient_microvolt_per_K": {"300 K": [-737, -538, -340, -139], "600 K": [-776, -577, -378, -175], "900 K": [-793, -594, -395, -191]}, "seebeck_coefficient_with_scattering_by_density_of_states_microvolt_per_K": {"300 K": [-757, -559, -361, -170], "600 K": [-808, -610, -411, -207], "900 K": [-821, -623, -424, -218]}, "seebeck_coefficient_by_axis_microvolt_per_K": {"best conducting": {"300 K": [-738, -540, -341, -140], "600 K": [-777, -578, -380, -176], "900 K": [-793, -595, -396, -192]}, "second": {"300 K": [-680, -482, -282, null], "600 K": [null, null, null, null], "900 K": [null, null, null, null]}, "third": {"300 K": [null, null, null, null], "600 K": [null, null, null, null], "900 K": [null, null, null, null]}}, "conductivity_over_relaxation_time_1e18_per_ohm_m_s": {"300 K": [0.009, 0.09, 0.9, 8.8], "600 K": [0.0086, 0.086, 0.85, 8.4], "900 K": [0.0082, 0.082, 0.81, 8.0]}, "conductivity_over_relaxation_time_by_axis_1e18_per_ohm_m_s": {"best conducting": {"300 K": [0.026, 0.26, 2.6, 26], "600 K": [0.025, 0.25, 2.5, 25], "900 K": [0.024, 0.24, 2.4, 24]}, "second": {"300 K": [0.00063, 0.0063, 0.061, null], "600 K": [null, null, null, null], "900 K": [null, null, null, null]}, "third": {"300 K": [null, null, null, null], "600 K": [null, null, null, null], "900 K": [null, null, null, null]}}, "fermi_level_above_the_conduction_band_bottom_eV": {"300 K": [-0.17, -0.11, -0.05, 0.03], "600 K": [-0.37, -0.25, -0.13, 0.01], "900 K": [-0.58, -0.41, -0.23, -0.03]}, "conductivity_mass_in_electron_masses": {"300 K": [3.1, 3.1, 3.1, 3.2], "600 K": [3.3, 3.3, 3.3, 3.4], "900 K": [3.5, 3.5, 3.5, 3.5]}, "seebeck_mass_in_electron_masses": {"300 K": [6.6, 6.6, 6.5, 5.5], "600 K": [4.5, 4.4, 4.4, 3.8], "900 K": [3.4, 3.4, 3.3, 3.0]}, "highest_power_factor_over_relaxation_time_1e10_W_per_m_K2_s": {"300 K": 18, "600 K": 26, "900 K": 29}, "doping_at_that_power_factor_per_cm3": {"300 K": 6e+20, "600 K": 9e+20, "900 K": 1e+21}, "seebeck_coefficient_at_that_power_factor_microvolt_per_K": {"300 K": -180, "600 K": -185, "900 K": -191}, "gap_of_these_bands_eV": 3.4}, "ground_state": {"method": "r²SCAN", "program": "dft", "energy_above_hull_meV_per_atom": 0, "magnetic_order": "none"}, "notes_on_the_results": {"notes": ["The bands are r²SCAN's, corrected by a fit to HSE06's own levels at 36 k-points. Near the edges the fit misses a point that is left out of it by about 4 meV, on average.", "The bands have a gap of 3.40 eV, against a gap of 1.93 eV in r²SCAN with spin–orbit coupling.", "The sums count the calculated bands' states within 1.2 eV of the band edges, with BoltzTraP2's limit on the Fermi function's argument (fd._FD_XMAX) set to 60. For the second set, our script finds the mean squared velocity at each energy in bins of 0.005 meV, on up to eight randomly shifted k-meshes.", "BoltzTraP2 interpolated the bands from 723 k-points that symmetry leaves distinct, and misses further points near the edges by about 1 meV. The crystal's lattice planes lie up to 15.9 Å apart, so each k-point near a band edge was put on a line of 16 across the zone, at right angles to those planes. As a check, the sums were repeated with lines of half as many, and with a Fourier series that is smoother from one line to the next, each time with other random shifts. That changes the given tables of Seebeck coefficients and conductivities by 2% or less, with a coefficient's size taken as at least 86 μV/K and at most 500. The values along an axis are null wherever it conducts under 2% as well as the best, since the fit's errors of a few meV can exceed the bands' own dispersion along it.", "The values without an axis are for grains of all orientations side by side. In so low a symmetry the axes are the conductivity's principal ones, which are found anew at each doping and temperature. It can conduct under 5% as well along the second and along the third as it does at best, so the coefficient there is of little use.", "The highest power factor is sought among the dopings of 10¹⁷ to 10²¹ per cm³ that give the coefficient the carriers' own sign, and leave the Fermi level within 0.5 eV of the gap. At 900 K it is still rising at one of those limits."]}, "run_times": {"this_property": ["r²SCAN+SOC single point with band energies, 5 runs (20 atoms, 24 k-points): from 14 s (bands at 6 k-points) to 49 s (bands at 77 k-points) on 16 vCPUs (AMD EPYC), summing to 2.8 min.", "Gaussian-process model of a hybrid's correction to the bands, 3 runs: 1 to 2 s each on 4 vCPUs (AMD EPYC), summing to 5 s.", "HSE06+SOC single point with band energies, 3 runs (20 atoms, 12 k-points, light settings): from 76 s (bands at 9 k-points) to 2.0 min (bands at 12 k-points) on 32 vCPUs (AMD EPYC), summing to 4.8 min.", "r²SCAN+SOC single point with band energies, 7 runs (20 atoms, 24 k-points): from 42 s (bands at 81 k-points) to 2.0 min (bands at 82 k-points) on 16 vCPUs (Intel Xeon), summing to 8.4 min.", "BoltzTraP2, band interpolation and Boltzmann transport, 3 runs (20 atoms, 9 bands): from 10 s (367 irreducible k-points) to 27 s (723 irreducible k-points) on 4 vCPUs (AMD EPYC), summing to 62 s.", "Together these used 5.6 vCPU-hours."]}}